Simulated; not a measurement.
{"formula": "La2Mg2Al15", "space_group": "R-3m", "property": "plasma frequency and Fermi velocity", "method": {"name": "r²SCAN", "program": "The DFT code and BoltzTraP2 26.3.1", "known_error": "In our tests on 28 metals, its plasma frequencies missed the measured ones by 13% in the median and were mostly too high, most of all in the magnets Fe and FeSn, at 1.7 and 2.6 times the measured."}, "notes": ["BoltzTraP2 interpolated the bands from 3560 irreducible k-points. The sums over the Fermi surface are at 300 K, without spin–orbit coupling. The plasma frequency is Drude's, unscreened. All electrons are taken to have one mean free path λ, which isn't calculated. Correlations that make electrons heavier are left out."], "values": {"plasma_frequency_eV": 4.91, "rms_fermi_velocity_1e5_m_per_s": 6.29, "resistivity_times_mean_free_path_1e-16_ohm_m2": 13.7, "lowest_plasma_frequency_eV": 4.42, "highest_plasma_frequency_eV": 5.78, "resistivity_times_mean_free_path_along_best_axis_1e-16_ohm_m2": 10.2, "resistivity_times_mean_free_path_along_worst_axis_1e-16_ohm_m2": 16.7}, "structure": {"cell": {"a": 9.483, "c": 13.825}, "sites": [["La", "6c", 0, 0, 0.3475], ["Mg", "6c", 0, 0, 0.1024], ["Al", "9d", 0.5, 0, 0.5], ["Al", "18f", 0.2931, 0, 0], ["Al", "18h", 0.1651, 0.8349, 0.4851]], "relaxed_in": "r²SCAN", "starting_structure": "a calculated one from the Alexandria database"}, "ground_state": {"method": "r²SCAN", "program": "dft", "energy_above_hull_meV_per_atom": 6, "magnetic_order": "none"}, "notes_on_the_results": {"notes": ["The plasma frequency is 4.42 eV in the ab plane and 5.78 along c, with a root mean square of 4.91. On their own k-mesh, these sums have 0.44 states per eV and atom at the Fermi level.", "The resistivity times λ is 16.7 × 10⁻¹⁶ Ω m² in the ab plane and 10.2 along c, with a harmonic mean of 13.7."]}, "run_times": {"this_property": ["r²SCAN single point with band energies, 13 runs (19 atoms, 175 k-points): from 10 s (bands at 31 k-points) to 49 s (bands at 1,243 k-points) on 16 vCPUs (AMD EPYC), summing to 6.5 min.", "BoltzTraP2, band interpolation and Boltzmann transport, 5 runs (19 atoms): from 3 s (9 bands, 31 irreducible k-points) to 16 s (10 bands, 1,243 irreducible k-points) on 4 vCPUs (AMD EPYC), summing to 36 s.", "BoltzTraP2, band interpolation and Boltzmann transport (19 atoms, 10 bands, 3,560 irreducible k-points): 58 s on 32 vCPUs (AMD EPYC).", "Together these used 2.3 vCPU-hours."]}}